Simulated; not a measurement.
{"formula": "Na3Ca2TcO6", "space_group": "C2/m", "property": "a calculation that gave no result", "of": {"calculation": "magnetocrystalline anisotropy", "settings": {"functional": "r2SCAN", "self-consistent": false}}, "method": {"name": "magnetocrystalline anisotropy, for the crystal as relaxed in r²SCAN", "program": "dft"}, "notes": ["The remaining notes are on the crystal's structure and ground state.", "r²SCAN can choose the wrong magnetic order, or give one to a crystal that really has none."], "caution": "The crystal's structure or ground state is in some doubt; see the notes after the results.", "structure": {"cell": {"a": 5.665, "b": 9.836, "c": 5.725, "beta": 109.38}, "sites": [["Na", "2a", 0, 0, 0], ["Na", "4g", 0, 0.3376, 0], ["Ca", "4h", 0, 0.168, 0.5], ["Tc", "2d", 0, 0.5, 0.5], ["O", "4i", 0.2821, 0, 0.7042], ["O", "8j", 0.2179, 0.3539, 0.7146]], "relaxed_in": "r²SCAN", "starting_structure": "a calculated one from the Alexandria database"}, "ground_state": {"method": "r²SCAN", "program": "dft", "energy_above_hull_meV_per_atom": 1, "magnetic_order": "ferromagnetic", "kind_of_order_is_decided_in_this_method": false}, "notes_on_the_results": {"notes": ["The anisotropy is not settled, since second variation couldn't be solved, and self-consistent runs alone aren't made for an order of so low a symmetry. The finest k-mesh has 60 points, with a smearing of 0.05 eV.", "The remaining notes are on the crystal's structure and ground state.", "The magnetic order is undecided, since the lowest states are too close to rank with confidence.", "The gap depends on the order: in r²SCAN and on the same k-points, another state, with opposed spins and no net moment, has a gap that is 0.13 eV wider.", "A distortion to a lower symmetry shifts atoms by up to 0.04 Å, which is averaged out in the structure that is given.", "Without a U, the gap in r²SCAN of a compound with moments on an open d shell can be several times too narrow."]}, "run_times": {"this_calculation": ["r²SCAN single point with force-theorem magnetic anisotropy, stopped by an error (24 atoms, 60 k-points, spin-polarised): 61 s on 16 vCPUs (Intel Xeon).", "r²SCAN single point (24 atoms, 60 k-points, spin-polarised): 33 s on 16 vCPUs (Intel Xeon).", "pymatgen, Ewald sums of magnetic dipoles: 1 s on 4 vCPUs (AMD EPYC).", "Together these used 25 vCPU-minutes."]}}